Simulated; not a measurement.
{"formula": "RbNaGeF6", "space_group": "P312", "property": "band gap", "method": {"name": "HSE06, without phonons or spin–orbit coupling, but for the values that name the coupling", "program": "dft"}, "values": {"band_gap_eV": 8.49, "gap_type": "indirect", "valence_top_at": "M", "conduction_bottom_at": "Γ", "least_direct_gap_eV": 8.54, "least_direct_gap_at": "Γ", "band_gap_with_spin_orbit_eV": 8.49}, "structure": {"cell": {"a": 5.589, "c": 5.758}, "sites": [["Rb", "1a", 0, 0, 0], ["Na", "1d", "1/3", "2/3", 0.5], ["Ge", "1f", "2/3", "1/3", 0.5], ["F", "6l", 0.4077, 0.0628, 0.6798]], "relaxed_in": "r²SCAN", "starting_structure": "a calculated one from the Alexandria database"}, "ground_state": {"method": "r²SCAN", "program": "dft", "energy_above_hull_meV_per_atom": 22, "band_gap_eV": 7.09, "magnetic_order": "none"}, "notes_on_the_results": {"notes": ["Spin–orbit coupling doesn't change the gap in r²SCAN on this structure, and so is taken not to change HSE06's."], "on_the_method": {"known_error": "In our tests on 19 halides to which it gave over 6 eV, HSE06 was 2 eV narrower than the measured gap on average."}}, "run_times": {"this_property": ["HSE06 single point (9 atoms, 4×4×4 k-mesh): 13 s on 16 vCPUs (Intel Xeon).", "r²SCAN+SOC single point with band energies (9 atoms, 4×4×4 k-mesh, with a search for the band edges over many further k-points): 16 s on 16 vCPUs (Intel Xeon).", "Together these used 7.7 vCPU-minutes.", "Of these, the runs added for a study of the band edges with spin–orbit coupling (methods run: r²SCAN+SOC) used 4.3 vCPU-minutes.", "A calculation may also rest on runs that weren't added for it."]}}